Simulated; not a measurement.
{"formula": "KTlWF6", "space_group": "P-31c", "property": "orbital make-up of the electronic states", "method": {"name": "r²SCAN+U (U = 3 eV on W), with Löwdin's projections of the states", "program": "our DFT code", "known_error": "In our tests on eleven compounds of Cr to Ni, VASP's U, which acts on other orbitals than our DFT code's, gave the d states 1 to 9 points more of the valence edge, in one made the lowest empty state another band's, and moved the d states' centre up by up to 0.4 eV and the anion's p down by up to 0.6 in the five where those were compared, while another choice of orbitals often changes a share by 10 to 60% of itself."}, "notes": ["Our DFT code projects the states on free atoms' orbitals, made orthogonal by Löwdin's method, and our own script averages over energy, so counts and shares are approximate.", "A shell's centre is the mean energy of the middle 80% of its filled states, over all its element's atoms, and its marks are the means around their 10% and 90% points. Its count includes its share of the bonds, so a formally empty shell has one too.", "What a shell has below the lowest energy that is counted, as in the 2s bands of N, O and F, is left out, so its count can be short.", "Energies are from the valence-band top, and states are counted down to −12 eV, or −17 for K 3p and Tl 6s. A shell may have gaps between its marks, so its centre is a mean and needn't be a level. Weight in a distant band can pull a mark far out, and the centre too.", "The U lowers the filled states of the shell that it acts on and raises the empty ones, so these figures depend on its size.", "The shares of the highest filled and the lowest empty state are means over any states that are degenerate with them. Those within 0.3 eV can differ, since a flatter band nearby can outweigh that state.", "The rest of the states lies in shells that aren't named, such as most elements' outer s, or in no orbital, as between the atoms. Most metals' empty p shells aren't projected on, so their neighbours' counts and shares take in part of that weight.", "These states are calculated without spin–orbit coupling, which would split Tl 6p and W 5d.", "The remaining notes are on the crystal's structure and ground state.", "The gap in r²SCAN+U may be too narrow, but a U on Mo or W can also open a gap in a crystal that is really a metal.", "The magnetic orders were compared without spin–orbit coupling, which is strong on W, and can change which is lowest.", "r²SCAN+U can choose the wrong magnetic order, or give one to a crystal that really has none."], "caution": "The crystal's structure or ground state is in some doubt; see the notes after the results.", "values": {"filled_shells": {"K 3p": {"electrons_per_atom": 6.0, "centre_eV": -12.91, "lower_mark_eV": -12.9, "upper_mark_eV": -12.9}, "Tl 6s": {"electrons_per_atom": 1.9, "centre_eV": -3.71, "lower_mark_eV": -6.7, "upper_mark_eV": -2.6}, "Tl 6p": {"electrons_per_atom": 0.3, "centre_eV": -5.37, "lower_mark_eV": -6.8, "upper_mark_eV": -2.8}, "W 5d": {"electrons_per_atom": 3.3, "centre_eV": -4.09, "lower_mark_eV": -6.9, "upper_mark_eV": -0.1}, "F 2p": {"electrons_per_atom": 5.6, "centre_eV": -5.05, "lower_mark_eV": -6.7, "upper_mark_eV": -4.0}}, "shares_within_0.3_eV_of_the_valence_band_top_percent": {"W 5d": 63, "F 2p": 34, "Tl 6p": 1, "the rest": 2}, "shares_within_0.3_eV_of_the_conduction_band_bottom_percent": {"W 5d": 78, "F 2p": 17, "Tl 6p": 2, "the rest": 3}, "shares_of_the_highest_filled_state_percent": {"W 5d": 59, "F 2p": 37, "Tl 6s": 2, "the rest": 2}, "shares_of_the_lowest_empty_state_percent": {"W 5d": 70, "Tl 6p": 13, "F 2p": 11, "the rest": 6}, "other_spins_edge_below_the_valence_band_top_eV": 2.4, "other_spins_edge_above_the_conduction_band_bottom_eV": 0.58, "top_and_bottom_have_opposite_spins": false}, "structure": {"cell": {"a": 6.399, "c": 9.923}, "sites": [["K", "2c", "1/3", "2/3", 0.25], ["Tl", "2b", 0, 0, 0], ["W", "2d", "2/3", "1/3", 0.25], ["F", "12i", 0.0776, 0.4141, 0.6358]], "relaxed_in": "r²SCAN+U (U = 3 eV on W)", "starting_structure": "a calculated one from the Alexandria database"}, "ground_state": {"method": "r²SCAN+U", "program": "our DFT code", "energy_above_hull_meV_per_atom": 34, "magnetic_order": "ferromagnetic", "kind_of_order_is_decided_in_this_method": false}, "notes_on_the_results": {"notes": ["The highest energy at which K 3p holds most of the states is −12.89 eV, and the next band begins 2.10 eV above that.", "The remaining notes are on the crystal's structure and ground state.", "The lowest calculated mixture of competing phases rests on the fitted energy of W, with which that metal's compounds are usually off by 0.1 eV for each of its atoms, and seldom by over 0.3. Alloys and other metal-rich compounds of W are left out in r²SCAN+U, and one of them might lower the mixture.", "The magnetic order is undecided, since the lowest states are too close to rank with confidence.", "The gap depends on the order: in r²SCAN+U and on the same k-points, another state, with opposed spins and no net moment, has a gap that is 0.14 eV wider.", "The electrons with a U may settle in several states, and this is the lowest that a search found in this cell."]}, "run_times": {"this_property": ["Our DFT code, r²SCAN+U single point with density of states (18 atoms, 75 k-points, 600-point k-mesh for the density of states, spin-polarised): 56 s on 16 vCPUs (Intel Xeon)."]}}